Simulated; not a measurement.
{"formula": "Gd3ScO", "space_group": "Pm-3m", "property": "plasma frequency and Fermi velocity", "method": {"name": "r²SCAN", "program": "The DFT code and BoltzTraP2 26.3.1", "known_error": "In our tests on 28 metals, its plasma frequencies missed the measured ones by 13% in the median and were mostly too high, most of all in the magnets Fe and FeSn, at 1.7 and 2.6 times the measured."}, "notes": ["BoltzTraP2 interpolated the bands from 105 irreducible k-points. The sums over the Fermi surface are at 300 K, without spin–orbit coupling, averaged over magnetic domains. The plasma frequency is Drude's, unscreened. All electrons are taken to have one mean free path λ, which isn't calculated. Correlations that make electrons heavier are left out.", "These are the figures of the magnetic order that is given, and can change much with that order.", "The remaining notes are on the crystal's structure and ground state.", "r²SCAN can give a metal moments that are too large, or that the real one lacks, and can choose the wrong order."], "caution": "The crystal's structure or ground state is in some doubt; see the notes after the results.", "values": {"plasma_frequency_eV": 2.43, "rms_fermi_velocity_1e5_m_per_s": 2.31, "resistivity_times_mean_free_path_1e-16_ohm_m2": 21.1}, "structure": {"cell": {"a": 4.921}, "sites": [["Gd", "3c", 0, 0.5, 0.5], ["Sc", "1a", 0, 0, 0], ["O", "1b", 0.5, 0.5, 0.5]], "relaxed_in": "r²SCAN", "starting_structure": "a calculated one from the Alexandria database"}, "ground_state": {"method": "r²SCAN", "program": "dft", "energy_above_hull_meV_per_atom": 116, "magnetic_order": "antiferromagnetic"}, "notes_on_the_results": {"notes": ["On their own k-mesh, these sums have 1.00 states per eV and atom at the Fermi level.", "The remaining notes are on the crystal's structure and ground state.", "In its magnetic order, a distortion strains the crystal by up to 0.6% and shifts atoms by up to 0.06 Å, which is averaged out in the structure that is given."]}, "run_times": {"this_property": ["r²SCAN single point with band energies, 3 runs (10 atoms, 432 k-points, spin-polarised): from 28 s (bands at 40 k-points) to 81 s (bands at 320 k-points) on 16 vCPUs (AMD EPYC), summing to 2.8 min.", "BoltzTraP2, band interpolation and Boltzmann transport, 2 runs (10 atoms, 14 bands): 5 s (105 irreducible k-points) and 6 s (40 irreducible k-points) on 4 vCPUs (Intel Xeon).", "Together these used 45 vCPU-minutes."]}}